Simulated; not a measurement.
{"formula": "La2NiO3F2", "space_group": "Cccm", "property": "relaxed structure and formation energy", "method": {"name": "r²SCAN+U (U = 2.4 eV on Ni)", "program": "dft", "known_error": "On oxides and halides with a U in our tests, it missed measured formation enthalpies by 0.03 eV per atom and volumes by 1% on average. Its competing phases and elements may have used any of our builds. Put on one zero, their energies agreed within 0.13 meV per atom in nine of ten, but about one magnetic run in fifty ended in another state."}, "notes": ["A learned potential took the relaxation's first steps, and DFT finished it. No distortion of lower symmetry was looked for, except any that an order of spins or orbitals brings, so the crystal may be unstable against one.", "The hull is built from a list of measured and predicted phases of these elements, in the same method. Most of those were relaxed by a learned potential and then loosely by DFT, which in a few left the potential's cell as it was.", "The energies of the metals with a U, and of O₂, F₂ and Cl₂, each have a shift that is fitted to measured formation enthalpies.", "In our tests on fluorides of Cr and Co, the method favoured the metal's higher valence by about 0.2 eV per metal atom, which bears on the energy above the hull.", "A label such as O1 counts that element's sites, in the structure's order.", "The formation energy is relative to double hcp La, Ni's fitted energy, O₂'s fitted energy and F₂'s fitted energy.", "Our list of phases has no other structure of this formula, so none was compared.", "The relaxed crystal is itself among the listed phases, one from the Materials Project.", "In our tests on oxides of divalent Mn or Ni, the gap in r²SCAN with a U was mostly too narrow, by up to 1.8 eV.", "r²SCAN+U can choose the wrong magnetic order, or give one to a crystal that really has none."], "structure": {"cell": {"a": 5.802, "b": 12.98, "c": 5.65}, "sites": [["La", "8l", 0.2153, 0.8912, 0], ["Ni", "4e", 0.25, 0.25, 0], ["O", "4a", 0, 0, 0.25], ["O", "8h", 0, 0.2265, 0.25], ["F", "8l", 0.1381, 0.4094, 0]], "relaxed_in": "r²SCAN+U (U = 2.4 eV on Ni)", "before_relaxation": {"source": "a calculated one from the Open Quantum Materials Database", "space_group": "Cccm", "cell": {"a": 5.784, "b": 12.814, "c": 5.552}, "sites": [["La", "8l", 0.2182, 0.8909, 0], ["Ni", "4e", 0.25, 0.25, 0], ["O", "4a", 0, 0, 0.25], ["O", "8h", 0, 0.228, 0.25], ["F", "8l", 0.139, 0.4113, 0]]}}, "values": {"formation_energy_eV_per_atom": -3.361, "energy_above_hull_meV_per_atom": 108, "band_gap_eV": 3.24, "gap_is_direct": false, "least_direct_gap_eV": 3.33, "density_g_per_cm3": 6.59, "volume_Å3_per_atom": 13.3, "magnetic_order": "antiferromagnetic", "kind_of_order_is_decided_in_this_method": true, "net_moment_μB_per_formula_unit": 0.0, "dimensions_of_bonding": 3, "is_polar": false, "nearest_neighbours_Å": {"Ni–O": 2.05, "Ni–F": 2.17, "La–O": 2.36}, "neighbours": {"La": "6 O (2 at 2.36, 2 at 2.43 and 2 at 3.05 Å) and 4 F (1 at 2.46, 1 at 2.72 and 2 at 2.96 Å) [1 more F at 3.36 Å]", "Ni": "4 O at 2.05 Å and 2 F at 2.17 Å [NiO₄F₂ octahedron, angles 86 to 94°]", "O1": "4 La at 2.36 Å", "O2": "2 Ni at 2.05 Å (163° apart) and 4 La (2 at 2.43 and 2 at 3.05 Å)", "F": "1 Ni at 2.17 Å and 4 La (1 at 2.46, 1 at 2.72 and 2 at 2.96 Å)"}, "shortest_distances_of_other_pairs_Å": {"La–Ni": 3.26, "La–La": 3.69}, "lowest_mixture_of_other_formulas": [{"formula": "LaOF", "space_group": "P4/nmm", "share_of_atoms": 0.75, "formation_energy_eV_per_atom": -4.214, "structure_is_from": "the Materials Project"}, {"formula": "NiO", "space_group": "Fm-3m", "share_of_atoms": 0.25, "formation_energy_eV_per_atom": -1.234, "structure_is_from": "the Materials Project"}], "energy_above_that_mixture_meV_per_atom": 108}, "notes_on_the_results": {"notes": ["Through its 6 O and 4 F, La shares faces with 5 La and 3 Ni, edges with 4 La and 1 Ni, and corners with 6 La and 1 Ni. Through its 4 O and 2 F, Ni shares faces with 6 La, edges with 2 La, and corners with 2 La and 4 Ni (Ni–O–Ni 163°).", "Occupations of the d shells' natural orbitals, out of 1 for each spin, with U = 2.4 eV on Ni: Ni, majority 1.00 × 3, 0.99 × 2 and minority 0.99 × 3, 0.20, 0.09.", "The band gap is indirect, from the zone-boundary point k = (0.5, 0.5, 0) to Γ. The least direct gap lies at the zone-boundary point k = (0.5, 0.5, 0). Here k is in the reciprocal axes of the conventional cell."]}, "run_times": {"relaxation_and_ground_state": ["r²SCAN+U single point, 9 runs: from 9 s (16 atoms, 48 k-points, light settings) to 35 s (32 atoms, 24 k-points, spin-polarised, light settings) on 4 vCPUs (AMD EPYC), summing to 3.1 min.", "r²SCAN+U single point, 5 runs (spin-polarised): from 8 s (32 atoms, 24 k-points, light settings) to 15 s (16 atoms, 200 k-points) on 16 vCPUs (AMD EPYC), summing to 60 s.", "r²SCAN+U relaxation, 2 runs (16 atoms, 48 k-points, spin-polarised): 12 s (6 steps) and 14 s (5 steps) on 16 vCPUs (AMD EPYC).", "r²SCAN+U single point with band energies, 2 runs (16 atoms, 200 k-points, spin-polarised): 16 s (bands at 15 k-points) and 25 s (bands at 88 k-points) on 16 vCPUs (AMD EPYC).", "Together these used 46 vCPU-minutes."]}}